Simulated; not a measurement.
{"formula": "Sr2Pd3PtBi4", "space_group": "P-4m2", "property": "plasma frequency and Fermi velocity", "method": {"name": "r²SCAN+rVV10", "program": "The DFT code and BoltzTraP2 26.3.1", "known_error": "In our tests on 28 metals, its plasma frequencies missed the measured ones by 13% in the median and were mostly too high, most of all in the magnets Fe and FeSn, at 1.7 and 2.6 times the measured."}, "notes": ["BoltzTraP2 interpolated the bands from 544 irreducible k-points. The sums over the Fermi surface are at 300 K, without spin–orbit coupling. The plasma frequency is Drude's, unscreened. All electrons are taken to have one mean free path λ, which isn't calculated. Correlations that make electrons heavier are left out."], "values": {"plasma_frequency_eV": 3.9, "rms_fermi_velocity_1e5_m_per_s": 5.55, "resistivity_times_mean_free_path_1e-16_ohm_m2": 20.2, "lowest_plasma_frequency_eV": 1.84, "highest_plasma_frequency_eV": 4.6, "resistivity_times_mean_free_path_along_best_axis_1e-16_ohm_m2": 15.0, "resistivity_times_mean_free_path_along_worst_axis_1e-16_ohm_m2": 68.2}, "structure": {"cell": {"a": 4.84, "c": 10.754}, "sites": [["Sr", "2g", 0, 0.5, 0.2355], ["Pd", "1a", 0, 0, 0], ["Pd", "2g", 0, 0.5, 0.6277], ["Pt", "1b", 0.5, 0.5, 0], ["Bi", "1c", 0.5, 0.5, 0.5], ["Bi", "1d", 0, 0, 0.5], ["Bi", "2g", 0, 0.5, 0.8766]], "relaxed_in": "r²SCAN+rVV10", "starting_structure": "a calculated one from the Alexandria database"}, "ground_state": {"method": "r²SCAN+rVV10", "program": "dft", "energy_above_hull_meV_per_atom": 22, "magnetic_order": "none"}, "notes_on_the_results": {"notes": ["The plasma frequency is 4.60 eV in the ab plane and 1.84 along c, with a root mean square of 3.90. On their own k-mesh, these sums have 0.48 states per eV and atom at the Fermi level.", "The resistivity times λ is 15.0 × 10⁻¹⁶ Ω m² in the ab plane and 68.2 along c, with a harmonic mean of 20.2."]}, "run_times": {"this_property": ["r²SCAN+rVV10 single point with band energies, 7 runs (10 atoms, 192 k-points): from 12 s (bands at 40 k-points) to 41 s (bands at 320 k-points) on 16 vCPUs (AMD EPYC), summing to 3.4 min.", "BoltzTraP2, band interpolation and Boltzmann transport, 4 runs (10 atoms): from 6 s (5 bands, 40 irreducible k-points) to 7 s (6 bands, 544 irreducible k-points) on 4 vCPUs (AMD EPYC), summing to 25 s.", "Together these used 56 vCPU-minutes."]}}